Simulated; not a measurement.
{"title": "Diffusion of Sc through NbC, by Nb vacancies", "series": ["Guests in NbC, on the Nb site", "Sc in conducting carbides, on a metal's site"], "method": "Plane-wave PAW DFT in our DFT code, in a neutral periodic cell of the ideal crystal, of fixed size, at 0 K, with no zero-point energy or spin–orbit coupling. The learned potential PET-OMat-S 1.0 proposed starting structures, and gives none of the values. r²SCAN relaxed them with quicker settings: a 2×2×2 k-mesh, a smearing of 0.2 eV, coarser grids, larger cores for a host's late metals, and plane waves that fade out around 390 eV. r²SCAN's energies are single points at those structures, on a 5×5×5 mesh (interpolated from a coarser one) with that cutoff at 390 eV and a search for lower electronic and magnetic states, and are extrapolated from a smearing of 0.1 eV to none. PBEsol, RPBE and optB86b-vdW gave single points on the coarse mesh, with spin only where r²SCAN has moments and with those structures stretched to each one's own lattice, and take r²SCAN's correction for the mesh.", "search": "The potential found 19 forms and tried 95 paths between them. r²SCAN then made 20 relaxations, screened the saddles that could matter by single points, and made 11 climbing-image elastic bands, from bent starts. No saddle's vibrations were calculated. The search allows one vacancy, within 5.8 Å of the guest, and at most one host atom on a wrong site, so it leaves out clusters of vacancies. This is diffusion through the perfect lattice, while in a real film grain boundaries are often much faster.", "definitions": "The migration barrier is the highest saddle of the lowest path found on which the guest can travel without end, over the defect's lowest form. The pair has to travel as a whole, so the vacancy must also get round the guest, or leave it and come back. A binding energy is positive where the two attract. The activation energies are the highest saddle over the lone guest on its site, with and without the cost of making the vacancy, and hold at low temperature while few guests are paired. But where a vacancy costs less than the binding energy, most guests on these sites are paired in equilibrium, so the one with equilibrium vacancies counts from the pair, and equals the migration barrier. Clusters aren't allowed for. A guest that prefers another sort of site has to pay that difference too. A removed host atom goes to a reservoir at either of two limits. Each is where the host meets that pure element (body-centred cubic Nb; diamond) or, if that comes first, where the other element's vacancies cost nothing. Each method has its own limits, which are named as in r²SCAN. These are outer bounds, which ignore antisites, the host's other compounds and any that the guest would form. A relaxation volume is by how much the defect would swell a free crystal, and directions are on the conventional cell's three axes.", "known_errors": "Against measurements, the main method's activation energies with equilibrium vacancies, taken at a pure element's chemical potential or midway between the two and not at these records' narrower limits, were 51% off on average (2.25 eV, and at worst 101% too high, for Mo in MoSi₂) for 10 cases in TiC, ZrC, NbC, NiAl, MoSi₂, TiSi₂, CoSi₂ and TiN, and 9 were too high. That misses our mark for the values. The other functionals erred alike. The cell's size and the search's limits explain a part. The rest, which wasn't tested, is probably that real samples are off stoichiometry, and diffuse by clusters of defects or along boundaries. So diffusion in a real film may be many decades faster. The barrier wasn't checked apart from the other terms. In tests, a final mesh 1.6 times as dense moved 9 barriers by 0.01 eV on average (0.4% of their size, and 0.03 eV at most), and 21 vacancies' formation energies by 0.03 eV on average (1.4% of their size, and 0.13 eV at most). Cells of twice the size moved 14 barriers by 0.09 eV on average (3.0% of their size, and 0.39 eV at most), and 12 vacancies' formation energies by 0.07 eV on average (2.3% of their size, and 0.29 eV at most). VASP in our DFT code's place moved 7 barriers by 0.01 eV on average (0.3% of their size, and 0.02 eV at most), and 4 vacancies' formation energies by 0.01 eV on average (0.3% of their size, and 0.02 eV at most). The search can miss a lower path or form. Of 53 routes that a test searched again, twice as hard and with other potentials, 4 ended with a saddle or a resting form over 0.1 eV lower, and 2 with one that much higher, by up to 23% of the barrier. Binding energies are less sure in proportion. The denser mesh moved 7 of them by 0.03 eV on average (9% of their size, and 0.06 eV at most), and the larger cells moved 10 by 0.04 eV (10%, and 0.14 eV at most).", "host": {"name": "NbC", "structure": "rock salt", "space_group": "Fm-3m (225)", "r²SCAN lattice constants, Å": [4.482, 4.482, 4.482], "r²SCAN bulk modulus, GPa": 311, "supercell": "128 sites, at least 12.68 Å from their images", "formation energy, eV per atom": {"r²SCAN": -0.69, "PBEsol": -0.63, "RPBE": -0.61, "optB86b-vdW": -0.65}, "r²SCAN mean Bader charges, e": {"Nb": 1.85, "C": -1.85}, "r²SCAN chemical potentials, in eV from the pure elements'": {"Nb-rich (where C vacancies cost nothing)": {"Nb": -1.32, "C": -0.06}, "C-rich": {"Nb": -1.38, "C": 0.0}}}, "values": {"migration barrier, eV": {"r²SCAN": 5.05, "PBEsol": 5.41, "RPBE": 4.92, "optB86b-vdW": 5.24}, "vacancy's formation energy, eV": {"against pure Nb": {"r²SCAN": 4.43, "PBEsol": 4.94, "RPBE": 4.22, "optB86b-vdW": 4.68}, "Nb-rich (where C vacancies cost nothing)": {"r²SCAN": 3.11, "optB86b-vdW": 3.5}, "C-rich": {"r²SCAN": 3.04, "optB86b-vdW": 3.38}}, "activation energy with equilibrium vacancies, eV": {"Nb-rich (where C vacancies cost nothing)": {"r²SCAN": 8.22, "optB86b-vdW": 8.81}, "C-rich": {"r²SCAN": 8.16, "optB86b-vdW": 8.68}}, "binding energy of the lowest pair, eV": {"r²SCAN": -0.06, "PBEsol": -0.07, "RPBE": -0.07, "optB86b-vdW": -0.07}, "activation energy at a fixed concentration of vacancies, eV": {"r²SCAN": 5.12, "PBEsol": 5.48, "RPBE": 4.99, "optB86b-vdW": 5.3}, "r²SCAN binding energy of a pair 5.49 Å apart, eV": -0.06, "the path's highest hop that moves the guest": {"in which": "the guest moves 3.07 Å", "its top over the lowest pair, eV": {"r²SCAN": 4.38, "PBEsol": 4.56, "RPBE": 4.18, "optB86b-vdW": 4.46}}, "directions": "That barrier is for travel in all three dimensions.", "agreement": "r²SCAN, PBEsol, RPBE and optB86b-vdW put the migration barrier from 4.92 to 5.41 eV, a spread of 10% of r²SCAN's value."}, "rates": {"about": "Each is log₁₀ of a rate in s⁻¹, as ν exp(−E/kT) with that functional's energy. ν is 5.3 THz, the frequency in a sine-shaped well of the limiting hop's r²SCAN height, length and mass. That leaves out the entropy and the number of equivalent hops, which can add two or more decades, and an error of 0.1 eV is 0.75 decades at 400 °C.", "one pair's passages over the highest saddle": {"100 °C": {"r²SCAN": -55.5, "PBEsol": -60.3, "RPBE": -53.8, "optB86b-vdW": -58.0}, "400 °C": {"r²SCAN": -25.1, "PBEsol": -27.8, "RPBE": -24.1, "optB86b-vdW": -26.5}, "800 °C": {"r²SCAN": -11.0, "PBEsol": -12.7, "RPBE": -10.4, "optB86b-vdW": -11.9}}}, "the lowest form, in r²SCAN": {"form": "The guest is on a site of Nb, 0.01 Å from its centre. Empty site: Nb (5.5 Å from the guest).", "guest's nearest atoms' distances, Å": {"C": [2.27, 2.27, 2.27, 2.27, 2.28, 2.28]}, "guest's Bader charge, e": 1.7, "guest's Bader volume, Å³": 8.5, "guest's moment, μB": 0.0, "relaxation volume, Å³": -1.7, "atoms around the guest (x y z from it, Å)": "C 0.00 0.00 2.27; C 0.00 2.27 -0.01; C 2.27 0.00 -0.01; C -0.01 -0.01 -2.27; C -2.28 0.00 -0.01; C 0.00 -2.28 -0.01; Nb -0.01 -2.23 2.24; Nb -2.23 -0.01 2.25; Nb 0.01 2.23 -2.25; Nb 2.23 0.01 -2.25; Nb 2.23 -2.25 -0.01; Nb -2.24 -2.24 -0.01; Nb -2.25 2.23 -0.01; Nb 2.24 2.24 -0.05; Nb -0.01 -2.24 -2.25; Nb -2.24 -0.01 -2.26; Nb 2.22 0.05 2.28; Nb 0.05 2.22 2.28"}, "the highest saddle, in r²SCAN": {"on a hop in which": "an atom of Nb moves 3.02 Å", "that atom's nearest atoms' distances, Å": {"C": [1.98, 1.98, 2.23, 2.25]}, "guest's nearest atoms' distances, Å": {"C": [2.24, 2.27, 2.27, 2.3, 2.31, 2.35]}, "guest's Bader charge, e": 1.72, "guest's Bader volume, Å³": 8.7, "guest's moment, μB": 0.0, "relaxation volume, Å³": 6.6, "atoms around the guest (x y z from it, Å)": "C 2.24 -0.01 -0.14; C -0.07 2.27 -0.10; C -0.05 -2.27 -0.04; C -0.06 -0.02 -2.30; C -2.31 -0.01 -0.05; C 0.04 0.08 2.35; Nb 2.22 2.18 -0.12; Nb 2.17 -2.24 -0.03; Nb -0.20 2.39 2.04; Nb 0.02 -2.27 2.20; Nb -2.28 -0.01 2.20; Nb -0.04 2.20 -2.29; Nb -2.26 -2.23 -0.04; Nb 2.17 -0.02 -2.34; Nb -0.08 -2.24 -2.28; Nb -2.35 2.21 -0.11; Nb -2.30 -0.03 -2.28"}, "path": {"about": "Energies here are r²SCAN's with the quicker settings, over form A, which is the lowest with the final ones. These hops can be repeated without end, and each round advances the guest by 1.58 Å along [1 -1 0] on average.", "forms": {"A": {"energy, eV": 0.0, "form": "The guest is on a site of Nb, 0.01 Å from its centre. Empty site: Nb (5.5 Å from the guest)."}, "B": {"energy, eV": 0.29, "form": "The guest is on a site of Nb, 0.05 Å from its centre. Empty site: Nb (3.1 Å from the guest)."}}, "hops": [{"from": "A", "to": "B", "in which": "an atom of Nb moves 3.02 Å", "top, eV": 4.92}, {"from": "B", "to": "B", "in which": "the guest moves 3.07 Å", "top, eV": 4.33}, {"from": "B", "to": "A", "in which": "an atom of Nb moves 3.02 Å", "top, eV": 4.92}]}, "notes_on_the_results": {"doubts": ["In PBEsol and RPBE, unlike r²SCAN, this ideal crystal would gain by forming vacancies or its elements at any chemical potentials, so they have no values at the limits. In PBEsol that may come only from a slight distortion of the perfect supercell."]}, "run_times": ["r²SCAN relaxation of the perfect supercell, in our DFT code (128 atoms): 99 s on 16 vCPUs (AMD EPYC).", "r²SCAN single points at the full cutoff, on the fine mesh with a search for lower electronic states, and on the coarse mesh, in our DFT code, 2 runs (127 to 128 atoms): 658 to 736 s each on 16 vCPUs (AMD EPYC).", "single points in PBEsol, RPBE, optB86b-vdW, in our DFT code, 2 runs (127 to 128 atoms): 96 s each on 8 vCPUs (AMD EPYC).", "relaxations of a reference crystal or molecule in each functional, in our DFT code, 8 runs (1 to 8 atoms): 4 to 11 s each on 8 vCPUs (AMD EPYC).", "a search for forms and paths with the learned potential PET-OMat-S 1.0, which only proposes structures (127 atoms): 950 s on 8 vCPUs (Intel Xeon).", "a stretch of the search for the lowest path, which is many r²SCAN relaxations and elastic bands, in our DFT code (127 atoms): 298 s on one H100.", "r²SCAN single points at the full cutoff, on the fine mesh with a search for lower electronic states, and on the coarse mesh, in our DFT code, 5 runs (127 to 128 atoms): 25 to 32 s each on one H100.", "single points in PBEsol, RPBE, optB86b-vdW, in our DFT code, 2 runs (127 to 128 atoms): 15 to 24 s each on one H100.", "a search for single sites' forms with the learned potential PET-OMat-S 1.0, which only proposes structures, 2 runs (127 to 128 atoms): 58 to 439 s each on 4 vCPUs (AMD EPYC).", "r²SCAN relaxations of one site, in our DFT code, 2 runs (127 to 128 atoms): 230 to 807 s each on 8 vCPUs (AMD EPYC, AMD EPYC 9755)."]}